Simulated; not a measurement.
{"material": "amorphous SiO₂/largely crystalline HfO₂ with an oxide layer of 50% Gd and 50% P", "family": "dipole layers between amorphous silica and largely crystalline hafnia", "design": {"dopant": "P", "codopant": "Gd", "share": 50}, "added_cations_1e14_per_cm2": {"Gd": 3.63, "P": 3.63}, "method": "Learned potentials made this structure. NEP89 quenched the two films, and PET-MAD relaxed them, and then, with every mass set to 25 u, melted the middle of the stack at 5000 K, held it at 3200 K for 4.5 ps, cooled it to 1400 K in 9 ps and then to 100 K, and relaxed it. r²SCAN in VASP at 420 eV (PAW, Γ point, dipole correction) then relaxed it for up to 12 steps, towards 0.12 eV/Å. Atoms tagged 0 stayed where the potentials put them, and those tagged 2 moved as one body. A threshold shift is the vacuum step of a blank, which is the same stack with a layer of HfO₂, less this stack's. The learned potential is poor for open 4f shells, so it melted Y in place of Gd, and only the DFT relaxation tells the two apart. There Gd is trivalent, with its 4f electrons held in the core, so their levels are left out of the gap. In trials with P alone, no chain of bonds joined the silica to the hafnia in 3 of 16 cells. The shift of such a cell is that of two separate faces with the oxide between them, and not of a bonded gate stack. Our DFT code has no PAW file of Eu, Gd or Yb with 4f in the core, so VASP calculated these cells. The undoped ones are our DFT code's.", "check_against_measurements": "This method missed its check: for six elements, differences between mean shifts were 0.32 V off, where 0.25 was allowed and predicting no change gives 0.44. That supports a large change's direction, and not its size. The other quantities are unchecked. Measured with Gd alone, in other stacks: about −0.35 V from a cap of unknown dose, though +0.11 V without the gate's silicon overlayer (Caraveo-Frescas et al., Applied Physics Letters, 2012). No measured shift was compared for P.", "limits": "There is no silicon channel, gate metal or fixed charge, and the layer was put at the interface by hand. The potentials have no explicit long-range electrostatics. PET-MAD's energies favour large dipoles more than r²SCAN's do, so it probably exaggerates differences between layers. The slab's free faces can set its gap. The melt's height is fixed by an assumed volume for each oxide, which the added thickness mostly repeats.", "note": "This is one small glass. Its step scatters from glass to glass by 0.6 to 1.2 V, depending on the layer, so only the mean of many is a prediction. A state's shares are of its weight inside VASP's PAW spheres, and another division would give other shares.", "zero_of_the_shifts": "The blank only adds HfO₂ to HfO₂, which should shift nothing, yet its vacuum step lies 0.26 ± 0.05 V from that of the stack with no layer, for an unknown cause. So the zero of these shifts is unsure by about that much, and those from the blank were mostly more negative than the measured ones.", "threshold_shift_of_all_cells_V": {"mean": -0.364, "standard_error": 0.089, "cells": 127, "mean_from_the_stack_with_no_layer": -0.092}, "r2SCAN": {"vacuum_step_hafnia_less_silica_eV": -0.084, "slab_gap_eV": 4.119, "highest_filled_state_shares": {"Si": 0.0, "O": 0.94, "Hf": 0.06, "Gd": 0.0, "P": 0.0}, "lowest_empty_state_shares": {"Si": 0.09, "O": 0.28, "Hf": 0.43, "Gd": 0.19, "P": 0.01}, "threshold_shift_V": -0.768, "largest_force_left_eV_per_angstrom": 0.24, "dopants": {"Gd": {"effective_coordination_number": 4.64, "oxygen_bond_angstrom": 2.243, "share_of_its_oxygens_on_Si": 0.12, "share_of_its_oxygens_on_Hf": 0.65}, "P": {"effective_coordination_number": 3.94, "oxygen_bond_angstrom": 1.534, "share_of_its_oxygens_on_Si": 0.06, "share_of_its_oxygens_on_Hf": 0.62}}, "Si_O_Si_bridges": 45, "oxygens_on_one_Si": 6, "O_O_bonds": 0}, "structure_from_the_learned_potentials": {"cell_angstrom": [10.5, 10.5, 30.0], "elements": "Si O Si O O O O O O Si O O O O Si Si O Si O Si O O O O Si O Si Si O O Si O O Si Si Si O O O Si O Si O O O Si Si Si Si O O O O O O O O O O O Si Si O O Si O O Si O O O O O O O Hf Hf O O Hf O O O Hf O O Hf O Hf O O Hf O Hf O O Hf Hf O O Hf O O Hf O O O O Hf Hf Hf O O O O O Hf O Hf O O O O O O O O Hf Hf O O O Hf Hf Hf O O O O O O Hf Hf O O Gd O P O P O O O O P Gd Gd O P O O O Gd O O O O O", "tags": "000101000011010100011110011110011111011001010010000110010001110111100011112121111121212121212111112212112121222211122122222112111221221212221222111111111111111111111111", "positions_angstrom": [[9.522, 5.212, 6.526], [1.116, 10.161, 7.737], [8.882, 2.516, 6.52], [1.494, 9.948, 11.745], [2.77, 6.05, 5.694], [8.32, 3.05, 12.596], [8.828, 3.955, 5.743], [6.67, 3.954, 9.092], [2.35, 8.626, 5.812], [1.227, 9.735, 6.147], [0.27, 7.65, 12.566], [9.334, 5.434, 12.595], [7.623, 1.512, 6.253], [4.439, 8.285, 10.148], [9.323, 7.994, 6.466], [3.4, 4.427, 9.256], [2.025, 3.406, 5.432], [4.542, 7.228, 8.977], [2.175, 1.933, 7.482], [2.744, 0.371, 11.222], [8.456, 1.251, 10.672], [0.804, 1.851, 9.67], [2.503, 1.908, 11.661], [5.944, 7.46, 8.158], [6.15, 8.318, 6.778], [4.064, 10.124, 11.826], [9.364, 6.974, 12.111], [10.08, 8.052, 9.538], [2.827, 0.297, 9.6], [8.635, 5.38, 7.894], [1.447, 2.0, 6.025], [7.14, 9.556, 10.949], [6.154, 2.299, 11.068], [8.458, 7.959, 14.701], [9.37, 4.021, 11.81], [1.432, 2.835, 10.828], [1.71, 0.561, 5.304], [4.256, 3.096, 9.529], [8.302, 7.846, 13.006], [3.375, 7.465, 6.262], [9.518, 6.581, 5.684], [7.488, 1.81, 11.863], [7.717, 8.217, 6.358], [4.269, 5.754, 9.624], [3.365, 7.484, 7.888], [2.111, 4.739, 6.408], [1.371, 8.34, 11.629], [8.258, 4.146, 8.869], [6.875, 0.624, 7.419], [3.033, 4.495, 7.703], [9.944, 7.774, 7.972], [7.123, 0.834, 13.065], [0.318, 3.329, 11.881], [5.924, 9.937, 6.871], [8.842, 2.826, 8.118], [9.652, 9.534, 9.988], [4.935, 7.755, 5.807], [0.576, 4.932, 6.906], [10.242, 9.147, 5.778], [1.114, 7.882, 10.091], [8.208, 10.283, 9.964], [5.792, 2.672, 9.53], [5.98, 1.523, 8.411], [9.181, 7.064, 10.508], [4.182, 8.489, 11.692], [8.967, 4.278, 10.293], [2.247, 10.178, 18.804], [1.67, 0.915, 8.635], [10.326, 1.927, 6.148], [8.086, 10.448, 8.264], [2.093, 4.186, 10.202], [2.794, 7.762, 12.213], [3.164, 0.337, 15.87], [0.314, 9.561, 20.364], [1.498, 4.644, 24.691], [4.967, 3.581, 15.837], [8.503, 6.089, 23.161], [3.633, 6.283, 18.424], [3.19, 2.061, 18.615], [10.397, 7.568, 20.483], [8.591, 6.566, 15.409], [0.156, 4.013, 19.605], [6.746, 2.253, 22.685], [9.979, 2.416, 20.593], [1.491, 2.2, 24.628], [7.043, 8.687, 14.894], [3.247, 3.496, 24.267], [3.045, 4.35, 20.027], [6.748, 3.503, 24.272], [6.904, 6.021, 18.886], [5.001, 9.895, 24.688], [4.906, 5.076, 19.373], [10.245, 7.496, 22.67], [3.561, 2.387, 20.449], [8.56, 1.027, 21.072], [4.976, 0.971, 21.038], [6.752, 1.896, 20.545], [3.403, 8.304, 18.242], [6.751, 10.223, 22.874], [8.504, 9.901, 24.686], [6.561, 9.44, 13.093], [3.251, 4.967, 22.876], [3.162, 8.02, 16.368], [6.769, 7.415, 20.496], [10.248, 10.222, 22.864], [6.806, 1.055, 18.777], [3.246, 2.246, 22.68], [1.937, 5.454, 14.743], [5.001, 0.838, 23.166], [10.251, 8.75, 24.254], [1.499, 0.834, 23.153], [10.24, 2.25, 22.674], [5.224, 9.862, 16.901], [10.109, 6.46, 18.831], [4.893, 5.595, 15.325], [8.499, 2.208, 24.637], [5.001, 6.086, 23.164], [8.24, 3.397, 20.261], [3.252, 8.748, 24.258], [6.761, 7.501, 22.679], [3.254, 7.494, 22.675], [3.253, 10.219, 22.867], [4.995, 4.647, 24.696], [1.726, 7.676, 19.152], [5.379, 8.447, 19.122], [1.5, 7.453, 24.623], [5.45, 4.163, 17.59], [1.696, 5.606, 19.108], [8.814, 4.991, 19.11], [8.511, 7.457, 24.636], [6.75, 4.974, 22.882], [7.905, 8.858, 19.773], [8.499, 0.842, 23.159], [1.5, 6.081, 23.157], [6.841, 9.726, 18.285], [4.994, 2.204, 24.641], [5.381, 3.364, 20.32], [5.006, 7.454, 24.634], [8.5, 4.651, 24.692], [10.25, 4.968, 22.872], [5.183, 6.218, 21.001], [6.756, 8.751, 24.264], [10.246, 3.497, 24.263], [1.502, 9.895, 24.678], [8.776, 0.97, 15.552], [3.539, 7.023, 14.613], [8.512, 9.551, 17.14], [1.138, 0.145, 19.729], [6.83, 3.91, 15.179], [9.446, 10.211, 16.106], [2.873, 3.339, 15.792], [5.318, 1.575, 15.696], [0.327, 0.014, 16.596], [1.497, 4.878, 17.183], [1.662, 4.361, 15.755], [1.874, 1.525, 17.056], [8.755, 3.115, 15.413], [4.942, 9.972, 14.359], [4.668, 0.174, 15.694], [8.523, 4.33, 17.273], [0.231, 1.199, 19.018], [9.611, 9.101, 14.977], [6.912, 5.729, 16.498], [5.239, 7.895, 12.717], [0.47, 3.42, 15.458], [1.191, 6.186, 21.057], [1.651, 1.101, 20.913], [8.562, 6.387, 20.952]]}, "structure_after_r2SCAN": {"cell_angstrom": [10.5, 10.5, 30.0], "elements": "Si O Si O O O O O O Si O O O O Si Si O Si O Si O O O O Si O Si Si O O Si O O Si Si Si O O O Si O Si O O O Si Si Si Si O O O O O O O O O O O Si Si O O Si O O Si O O O O O O O Hf Hf O O Hf O O O Hf O O Hf O Hf O O Hf O Hf O O Hf Hf O O Hf O O Hf O O O O Hf Hf Hf O O O O O Hf O Hf O O O O O O O O Hf Hf O O O Hf Hf Hf O O O O O O Hf Hf O O Gd O P O P O O O O P Gd Gd O P O O O Gd O O O O O", "tags": "000101000011010100011110011110011111011001010010000110010001110111100011112121111121212121212111112212112121222211122122222112111221221212221222111111111111111111111111", "positions_angstrom": [[9.522, 5.212, 6.526], [1.116, 10.161, 7.737], [8.882, 2.516, 6.52], [1.572, 9.97, 11.76], [2.77, 6.05, 5.694], [8.278, 3.144, 12.493], [8.828, 3.955, 5.743], [6.67, 3.954, 9.092], [2.35, 8.626, 5.812], [1.227, 9.735, 6.147], [0.483, 7.604, 12.537], [9.408, 5.476, 12.586], [7.623, 1.512, 6.253], [4.548, 8.352, 10.092], [9.323, 7.994, 6.466], [3.399, 4.435, 9.259], [2.025, 3.406, 5.432], [4.542, 7.228, 8.977], [2.175, 1.933, 7.482], [2.785, 0.429, 11.218], [8.502, 1.307, 10.588], [0.804, 1.862, 9.659], [2.511, 1.959, 11.646], [5.944, 7.46, 8.158], [6.15, 8.318, 6.778], [4.146, 10.248, 11.778], [9.54, 7.009, 12.11], [10.18, 8.103, 9.522], [2.84, 0.326, 9.591], [8.635, 5.38, 7.894], [1.447, 2.0, 6.025], [7.255, 9.562, 10.941], [6.173, 2.24, 11.063], [8.856, 8.146, 14.679], [9.375, 4.077, 11.773], [1.422, 2.856, 10.815], [1.71, 0.561, 5.304], [4.268, 3.117, 9.546], [8.567, 7.987, 12.985], [3.375, 7.465, 6.262], [9.518, 6.581, 5.684], [7.561, 1.825, 11.821], [7.717, 8.217, 6.358], [4.254, 5.772, 9.637], [3.365, 7.484, 7.888], [2.111, 4.739, 6.408], [1.533, 8.358, 11.598], [8.258, 4.146, 8.869], [6.875, 0.624, 7.419], [3.033, 4.495, 7.703], [9.944, 7.774, 7.972], [7.408, 0.798, 13.016], [0.302, 3.34, 11.862], [5.924, 9.937, 6.871], [8.842, 2.826, 8.118], [9.75, 9.594, 9.943], [4.935, 7.755, 5.807], [0.576, 4.932, 6.906], [10.242, 9.147, 5.778], [1.229, 7.953, 10.045], [8.288, 10.311, 9.941], [5.797, 2.663, 9.542], [5.98, 1.523, 8.411], [9.319, 7.114, 10.515], [4.348, 8.636, 11.63], [9.014, 4.356, 10.251], [2.599, 10.512, 18.659], [1.67, 0.915, 8.635], [10.326, 1.927, 6.148], [8.086, 10.448, 8.264], [2.077, 4.207, 10.18], [2.988, 7.851, 12.137], [3.601, 0.731, 15.693], [0.679, 9.916, 20.214], [1.888, 5.002, 24.524], [5.382, 3.968, 15.677], [8.893, 6.447, 22.993], [3.984, 6.643, 18.35], [3.583, 2.368, 18.456], [10.784, 7.919, 20.334], [9.214, 6.784, 15.366], [0.518, 4.347, 19.453], [7.136, 2.611, 22.518], [10.364, 2.755, 20.444], [1.881, 2.558, 24.461], [7.309, 8.561, 14.951], [3.637, 3.854, 24.1], [3.423, 4.66, 19.877], [7.138, 3.861, 24.104], [7.259, 6.394, 18.767], [5.391, 10.252, 24.52], [5.275, 5.421, 19.236], [10.635, 7.854, 22.502], [3.952, 2.723, 20.286], [8.948, 1.384, 20.918], [5.382, 1.333, 20.882], [7.147, 2.277, 20.404], [3.753, 8.649, 18.254], [7.141, 10.581, 22.707], [8.894, 10.259, 24.518], [6.858, 9.429, 13.107], [3.641, 5.325, 22.708], [3.581, 8.476, 16.378], [7.144, 7.782, 20.354], [10.638, 10.58, 22.696], [7.268, 1.43, 18.644], [3.636, 2.604, 22.512], [2.251, 5.802, 14.634], [5.391, 1.195, 22.998], [10.641, 9.108, 24.086], [1.889, 1.192, 22.985], [10.63, 2.608, 22.506], [5.737, 10.385, 16.736], [10.497, 6.778, 18.71], [5.192, 5.966, 15.238], [8.889, 2.566, 24.47], [5.391, 6.443, 22.997], [8.631, 3.76, 20.174], [3.642, 9.106, 24.09], [7.151, 7.859, 22.511], [3.644, 7.852, 22.508], [3.643, 10.577, 22.7], [5.385, 5.004, 24.528], [2.058, 8.012, 19.07], [5.749, 8.855, 19.006], [1.89, 7.811, 24.456], [5.823, 4.548, 17.435], [2.054, 5.924, 19.006], [9.165, 5.358, 19.036], [8.901, 7.815, 24.468], [7.14, 5.331, 22.714], [8.309, 9.176, 19.589], [8.889, 1.199, 22.992], [1.89, 6.438, 22.989], [7.233, 10.105, 18.164], [5.384, 2.561, 24.474], [5.76, 3.702, 20.131], [5.396, 7.812, 24.466], [8.89, 5.009, 24.525], [10.64, 5.325, 22.704], [5.574, 6.569, 20.849], [7.146, 9.109, 24.096], [10.636, 3.855, 24.096], [1.892, 10.252, 24.511], [9.178, 1.36, 15.434], [3.828, 7.422, 14.6], [8.861, 9.914, 16.962], [1.489, 0.496, 19.568], [7.21, 4.396, 15.029], [9.794, 10.56, 15.927], [3.299, 3.723, 15.623], [5.709, 1.961, 15.306], [0.705, 0.255, 16.37], [1.93, 5.2, 17.074], [2.064, 4.699, 15.646], [2.23, 1.869, 16.871], [9.135, 3.548, 15.409], [5.327, 10.148, 14.286], [5.096, 0.558, 15.515], [8.829, 4.69, 17.222], [0.584, 1.53, 18.839], [9.811, 9.482, 14.745], [7.245, 6.218, 16.366], [5.424, 8.068, 12.653], [0.896, 3.722, 15.385], [1.559, 6.509, 20.919], [2.004, 1.461, 20.738], [8.936, 6.739, 20.805]]}, "run_times": ["melt and quench of 2 cells with the learned potential PET-MAD, 64 runs (168 atoms): 2,026 to 5,715 s each on 4 vCPUs (AMD EPYC, Intel Xeon).", "r²SCAN relaxation in VASP, 127 runs (168 atoms): 1,042 to 12,945 s each on 16 vCPUs (AMD EPYC, Intel Xeon).", "HSE06 single point in VASP, 4 runs (168 atoms): 2,112 to 3,821 s each on 16 vCPUs (AMD EPYC)."]}